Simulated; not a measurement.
{"series": "Adatoms on Pd(100)", "what_changes": "the adatom", "about": "These values are gathered from the members' own records, and the series may have further members that aren't given here. A pair of members is compared in the methods that have both. The methods disagree on it if two put it in opposite orders, each by more than any stated margin, and it's otherwise too close to tell if one is within that margin. Signs are counted likewise. A percentage is null where the mean size is within the margin. Agreement between methods doesn't show that they're right.", "quantities": [{"quantity": "barrier for hopping, in the easiest direction, in eV"}, {"quantity": "adsorption energy, in eV", "methods_and_checks": ["Plane-wave PAW in the DFT code. Sites and paths were searched on a learned potential that was corrected to each member's first method, and were converged in every semilocal one, while any hybrid's values are single points. An adsorption energy is from the clean slab and the free atom, and is negative where the atom binds. Against 26 measured adsorption energies of metal atoms, nearly all on metals, r²SCAN+rVV10's median error is 26% (0.53 eV; always guessing the measured median gives 15%), and it binds too strongly in 21. That misses our mark of 10%."], "members": [{"member": "H", "note": "Its own record lists a doubt."}, {"member": "B", "note": "Its own record lists a doubt."}, {"member": "C", "note": "Its own record lists a doubt."}, {"member": "O", "note": "Its own record lists a doubt."}, {"member": "F", "note": "Its own record lists a doubt."}, {"member": "Na", "note": "Its own record lists a doubt."}, {"member": "Mg", "note": "Its own record lists a doubt."}, {"member": "Al", "note": "Its own record lists a doubt."}, {"member": "Si", "note": "Its own record lists a doubt."}, {"member": "P", "note": "Its own record lists a doubt."}, {"member": "S", "note": "Its own record lists a doubt."}, {"member": "Cl", "note": "Its own record lists a doubt."}, {"member": "Ti", "note": "Its own record lists a doubt, and the adatom is only metastable on the surface. A rearranged structure has an adsorption energy of -8.11 eV in PBEsol."}, {"member": "V", "note": "Its own record lists a doubt, and the adatom is only metastable on the surface. A rearranged structure has an adsorption energy of -6.83 eV in PBEsol."}, {"member": "Cr", "note": "Its own record lists a doubt."}, {"member": "Mn", "note": "Its own record lists a doubt."}, {"member": "Fe", "note": "Its own record lists a doubt."}, {"member": "Co", "note": "Its own record lists a doubt."}, {"member": "Ni", "note": "Its own record lists a doubt."}, {"member": "Cu", "note": "Its own record lists a doubt."}, {"member": "Zn", "note": "Its own record lists a doubt."}, {"member": "Ga", "note": "Its own record lists a doubt."}, {"member": "Ge", "note": "Its own record lists a doubt."}, {"member": "Y", "note": "Its own record lists a doubt."}, {"member": "Zr", "note": "Its own record lists a doubt."}, {"member": "Nb", "note": "Its own record lists a doubt, and the adatom is only metastable on the surface. A rearranged structure has an adsorption energy of -9.32 eV in PBEsol."}, {"member": "Mo", "note": "Its own record lists a doubt, and the adatom is only metastable on the surface. A rearranged structure has an adsorption energy of -7.20 eV in PBEsol."}, {"member": "Ru", "note": "Its own record lists a doubt."}, {"member": "Rh", "note": "Its own record lists a doubt."}, {"member": "Pd", "note": "Its own record lists a doubt."}, {"member": "Ag", "note": "Its own record lists a doubt."}, {"member": "In", "note": "Its own record lists a doubt."}, {"member": "Sn", "note": "Its own record lists a doubt."}, {"member": "Sb", "note": "Its own record lists a doubt."}, {"member": "Hf", "note": "Its own record lists a doubt."}, {"member": "Ta", "note": "Its own record lists a doubt, and the adatom is only metastable on the surface. A rearranged structure has an adsorption energy of -10.81 eV in PBEsol."}, {"member": "W", "note": "Its own record lists a doubt, and the adatom is only metastable on the surface. A rearranged structure has an adsorption energy of -9.43 eV in PBEsol."}, {"member": "Os", "note": "Its own record lists a doubt, and the adatom is only metastable on the surface. A rearranged structure has an adsorption energy of -7.84 eV in PBEsol."}, {"member": "Ir", "note": "Its own record lists a doubt."}, {"member": "Pt", "note": "Its own record lists a doubt."}, {"member": "Au", "note": "Its own record lists a doubt."}, {"member": "Pb", "note": "Its own record lists a doubt."}, {"member": "Bi", "note": "Its own record lists a doubt."}], "agreement": {"margin": 0.02, "all methods": {"on_each_member's_sign": {"agree": 43, "disagree": 0}, "on_each_pair's_order": {"agree": 831, "disagree": 58, "too_close_to_tell": 14}}}}, {"quantity": "barrier for exchange with a surface atom, in eV", "methods_and_checks": ["Plane-wave PAW in the DFT code. Sites and paths were searched on a learned potential that was corrected to each member's first method, and were converged in every semilocal one, while any hybrid's values are single points. In an exchange the adatom takes a surface atom's place, and that atom becomes the adatom. On flat faces, mostly of metals, r²SCAN+rVV10's barriers have a median error of 26% against 87 measurements, which misses our mark of 20%."], "members": [{"member": "Mg", "note": "Its own record lists a doubt."}, {"member": "Al", "note": "Its own record lists a doubt."}, {"member": "Si", "note": "Its own record lists a doubt."}, {"member": "Ti", "note": "Its own record lists a doubt, and the adatom is only metastable on the surface. A rearranged structure has an adsorption energy of -8.11 eV in PBEsol."}, {"member": "V", "note": "Its own record lists a doubt, and the adatom is only metastable on the surface. A rearranged structure has an adsorption energy of -6.83 eV in PBEsol."}, {"member": "Cr", "note": "Its own record lists a doubt."}, {"member": "Mn", "note": "Its own record lists a doubt."}, {"member": "Fe", "note": "Its own record lists a doubt."}, {"member": "Co", "note": "Its own record lists a doubt."}, {"member": "Ni", "note": "Its own record lists a doubt."}, {"member": "Cu", "note": "Its own record lists a doubt."}, {"member": "Zn", "note": "Its own record lists a doubt."}, {"member": "Ga", "note": "Its own record lists a doubt."}, {"member": "Ge", "note": "Its own record lists a doubt."}, {"member": "Y", "note": "Its own record lists a doubt."}, {"member": "Zr", "note": "Its own record lists a doubt."}, {"member": "Nb", "note": "Its own record lists a doubt, and the adatom is only metastable on the surface. A rearranged structure has an adsorption energy of -9.32 eV in PBEsol."}, {"member": "Mo", "note": "Its own record lists a doubt, and the adatom is only metastable on the surface. A rearranged structure has an adsorption energy of -7.20 eV in PBEsol."}, {"member": "Ru", "note": "Its own record lists a doubt."}, {"member": "Rh", "note": "Its own record lists a doubt."}, {"member": "Pd", "note": "Its own record lists a doubt."}, {"member": "In", "note": "Its own record lists a doubt."}, {"member": "Sn", "note": "Its own record lists a doubt."}, {"member": "Sb", "note": "Its own record lists a doubt."}, {"member": "Hf", "note": "Its own record lists a doubt."}, {"member": "Ta", "note": "Its own record lists a doubt, and the adatom is only metastable on the surface. A rearranged structure has an adsorption energy of -10.81 eV in PBEsol."}, {"member": "W", "note": "Its own record lists a doubt, and the adatom is only metastable on the surface. A rearranged structure has an adsorption energy of -9.43 eV in PBEsol."}, {"member": "Os", "note": "Its own record lists a doubt, and the adatom is only metastable on the surface. A rearranged structure has an adsorption energy of -7.84 eV in PBEsol."}, {"member": "Ir", "note": "Its own record lists a doubt."}, {"member": "Pt", "note": "Its own record lists a doubt."}, {"member": "Au", "note": "Its own record lists a doubt."}, {"member": "Pb", "note": "Its own record lists a doubt."}, {"member": "Bi", "note": "Its own record lists a doubt."}], "agreement": {"margin": 0.02, "all methods": {"on_each_member's_sign": {"agree": 32, "disagree": 0, "too_close_to_tell": 1}, "on_each_pair's_order": {"agree": 451, "disagree": 39, "too_close_to_tell": 38}}}}]}